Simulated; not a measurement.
{"formula": "C36H30As2N2O4Pd", "space_group": "P-1", "property": "orbital make-up of the electronic states", "method": {"name": "r²SCAN+rVV10, with Löwdin's projections of the states", "program": "our DFT code", "known_error": "In our tests on 61 crystals, our DFT code and VASP agreed within 0.05 eV on a centre and 1 point on a share nine times in ten, but another choice of orbitals often changes a share by 10 to 60% of itself, and typically moves a centre by 0.1 eV, or by 0.3 for an early metal's d and 0.7 for a metal's p."}, "notes": ["Our DFT code projects the states on free atoms' orbitals, made orthogonal by Löwdin's method, and our own script averages over energy, so counts and shares are approximate.", "A shell's centre is the mean energy of the middle 80% of its filled states, over all its element's atoms, and its marks are the means around their 10% and 90% points. Its count includes its share of the bonds, so a formally empty shell has one too.", "What a shell has below the lowest energy that is counted, as in the 2s bands of N, O and F, is left out, so its count can be short.", "Energies are from the valence-band top, and states are counted down to −12 eV, or −17 for As 4s. A shell may have gaps between its marks, so its centre is a mean and needn't be a level. Weight in a distant band can pull a mark far out, and the centre too.", "The shares of the highest filled and the lowest empty state are means over any states that are degenerate with them. Those within 0.3 eV can differ, since a flatter band nearby can outweigh that state.", "The rest of the states lies in shells that aren't named, such as most elements' outer s, or in no orbital, as between the atoms. Most metals' empty p shells aren't projected on, so their neighbours' counts and shares take in part of that weight.", "The remaining notes are on the crystal's structure and ground state.", "In a crystal of molecules, the gap in r²SCAN+rVV10 was typically 35 to 45% narrower than by G₀W₀ in our tests."], "structure": {"cell": {"a": 9.475, "b": 9.909, "c": 10.051, "alpha": 112.36, "beta": 90.4, "gamma": 115.2}, "sites": [["N", "2i", 0.2083, 0.145, 0.9639], ["H", "2i", 0.0404, 0.2848, 0.7928], ["H", "2i", 0.0514, 0.0234, 0.3361], ["H", "2i", 0.1192, 0.5341, 0.752], ["H", "2i", 0.0903, 0.767, 0.5056], ["H", "2i", 0.2016, 0.0692, 0.5659], ["H", "2i", 0.2191, 0.8415, 0.1403], ["H", "2i", 0.2936, 0.5447, 0.4579], ["H", "2i", 0.295, 0.8468, 0.9285], ["H", "2i", 0.3179, 0.458, 0.1422], ["H", "2i", 0.3536, 0.8428, 0.4383], ["H", "2i", 0.396, 0.3492, 0.739], ["H", "2i", 0.3993, 0.7123, 0.1077], ["H", "2i", 0.4478, 0.5872, 0.6822], ["H", "2i", 0.4121, 0.0806, 0.3852], ["H", "2i", 0.4437, 0.0843, 0.1418], ["Pd", "1a", 0, 0, 0], ["C", "2i", 0.006, 0.4816, 0.7833], ["C", "2i", 0.0392, 0.6605, 0.195], ["C", "2i", 0.0942, 0.4455, 0.1981], ["C", "2i", 0.1382, 0.1468, 0.4123], ["C", "2i", 0.1628, 0.2818, 0.3839], ["C", "2i", 0.1756, 0.8031, 0.7218], ["C", "2i", 0.1847, 0.7301, 0.1562], ["C", "2i", 0.1923, 0.8017, 0.5839], ["C", "2i", 0.222, 0.1724, 0.5409], ["C", "2i", 0.2399, 0.5149, 0.158], ["C", "2i", 0.2738, 0.4402, 0.4804], ["C", "2i", 0.2855, 0.658, 0.138], ["C", "2i", 0.3075, 0.8465, 0.8213], ["C", "2i", 0.3328, 0.331, 0.6384], ["C", "2i", 0.3413, 0.8453, 0.5462], ["C", "2i", 0.36, 0.4641, 0.6074], ["C", "2i", 0.4555, 0.8879, 0.7825], ["C", "2i", 0.4725, 0.8883, 0.6453], ["As", "2i", 0.0249, 0.2392, 0.2149], ["O", "2i", 0.2074, 0.1765, 0.8569], ["O", "2i", 0.3332, 0.2026, 0.0511]], "relaxed_in": "r²SCAN+rVV10", "starting_structure": "a measured one from the Crystallography Open Database"}, "values": {"filled_shells": {"N 2p": {"electrons_per_atom": 2.5, "centre_eV": -7.2, "lower_mark_eV": -9.5, "upper_mark_eV": -4.4}, "H 1s": {"electrons_per_atom": 0.7, "centre_eV": -5.49, "lower_mark_eV": -9.6, "upper_mark_eV": -2.7}, "Pd 4d": {"electrons_per_atom": 9.0, "centre_eV": -1.82, "lower_mark_eV": -4.6, "upper_mark_eV": -0.5}, "C 2p": {"electrons_per_atom": 2.9, "centre_eV": -4.31, "lower_mark_eV": -9.2, "upper_mark_eV": -0.8}, "As 4s": {"electrons_per_atom": 1.3, "centre_eV": -10.8, "lower_mark_eV": -14.6, "upper_mark_eV": -4.5}, "As 4p": {"electrons_per_atom": 2.7, "centre_eV": -3.44, "lower_mark_eV": -7.4, "upper_mark_eV": -0.9}, "O 2p": {"electrons_per_atom": 4.4, "centre_eV": -3.41, "lower_mark_eV": -8.0, "upper_mark_eV": -0.3}}, "shares_within_0.3_eV_of_the_valence_band_top_percent": {"O 2p": 32, "C 2p": 28, "Pd 4d": 13, "As 4p": 8, "N 2p": 6, "As 4s": 1, "H 1s": 1, "the rest": 11}, "shares_within_0.3_eV_of_the_conduction_band_bottom_percent": {"O 2p": 22, "N 2p": 18, "Pd 4d": 18, "C 2p": 17, "As 4p": 9, "As 4s": 5, "H 1s": 1, "the rest": 11}, "shares_of_the_highest_filled_state_percent": {"O 2p": 62, "N 2p": 12, "C 2p": 11, "As 4p": 3, "the rest": 11}, "shares_of_the_lowest_empty_state_percent": {"C 2p": 26, "Pd 4d": 25, "As 4p": 12, "O 2p": 8, "N 2p": 7, "As 4s": 6, "H 1s": 1, "the rest": 13}}, "ground_state": {"method": "r²SCAN+rVV10", "program": "our DFT code", "energy_above_hull_meV_per_atom": 294, "magnetic_order": "none"}, "run_times": {"this_property": ["Our DFT code, r²SCAN+rVV10 single point with density of states (75 atoms, 3×3×3 k-mesh, 294-point k-mesh for the density of states): 9.7 min on 16 vCPUs (Intel Xeon)."]}}